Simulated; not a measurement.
{"formula": "C12H12Br2N2Zn", "space_group": "P-1", "property": "refractive index and optical absorption", "method": {"name": "r²SCAN+rVV10 by independent particles, moved to HSE06's gap, without excitons, local fields, phonons or spin–orbit coupling", "program": "dft", "known_error": "In our tests on 54 crystals with direct gaps over 1.2 eV, it missed the refractive index measured below the gap by 3% on average, while Abbe numbers were about a quarter too high, and absorption near the edge was often only half the measured."}, "notes": ["Local fields would lower the index and the absorption most for light polarised perpendicular to its chains.", "The onsets rest on HSE06's gap, which is too narrow in such halides, and leave out excitons, which lower a real edge and so take back part of that error. In our tests on five, that gap lay from 1.5 eV under the measured edge of absorption to 0.3 above it.", "Coordinates of k are in the reciprocal axes of the conventional cell.", "The remaining notes are on the crystal's structure and ground state.", "The gap in r²SCAN+rVV10 is typically 20 to 30% too narrow, by our tests."], "caution": "Some of these results are doubtful; see the notes after them.", "structure": {"cell": {"a": 5.506, "b": 8.812, "c": 13.839, "alpha": 89.63, "beta": 97.52, "gamma": 94.5}, "sites": [["N", "2i", 0.1389, 0.3176, 0.1668], ["N", "2i", 0.2352, 0.6161, 0.3183], ["H", "2i", -0.0036, 0.461, 0.3784], ["H", "2i", -0.0004, 0.79, 0.7172], ["H", "2i", 0.0643, 0.7341, 0.0705], ["H", "2i", 0.1406, 0.9425, 0.5937], ["H", "2i", 0.2089, 0.3442, 0.5414], ["H", "2i", 0.251, 0.4148, 0.0421], ["H", "2i", 0.2607, 0.079, 0.5155], ["H", "2i", 0.2761, 0.9961, 0.3421], ["H", "2i", 0.3242, 0.9475, 0.8183], ["H", "2i", 0.3183, 0.0049, 0.0747], ["H", "2i", 0.4576, 0.7853, 0.2638], ["H", "2i", 0.5183, 0.8614, 0.068], ["Zn", "2i", 0.3924, 0.4498, 0.2549], ["C", "2i", 0.0199, 0.7818, 0.796], ["C", "2i", 0.0161, 0.8432, 0.4069], ["C", "2i", 0.0611, 0.3098, 0.5836], ["C", "2i", 0.053, 0.5808, 0.3717], ["C", "2i", 0.0566, 0.7511, 0.9925], ["C", "2i", 0.0921, 0.034, 0.5427], ["C", "2i", 0.1195, 0.3329, 0.0695], ["C", "2i", 0.2015, 0.8699, 0.8536], ["C", "2i", 0.2061, 0.8788, 0.3508], ["C", "2i", 0.2231, 0.8557, 0.9547], ["C", "2i", 0.3096, 0.7633, 0.3079], ["C", "2i", 0.4141, 0.9444, 0.0238], ["Br", "2i", 0.3413, 0.4258, 0.8462], ["Br", "2i", 0.4722, 0.7116, 0.614]], "relaxed_in": "r²SCAN+rVV10", "starting_structure": "a measured one from the Crystallography Open Database"}, "values": {"refractive_index_at_long_wavelengths": 1.76, "electronic_permittivity": 3.08, "refractive_index_at_589_nm": 1.79, "refractive_index_at_589_nm_by_polarisation": {"at 38° from a": 1.69, "at 38° from c": 1.81, "at 52° from b": 1.88}, "birefringence_at_long_wavelengths": 0.179, "birefringence_at_589_nm": 0.194, "abbe_number": 28, "onset_of_direct_absorption_at_1_per_μm_eV": 4.68, "onset_above_band_gap_eV": 0.06, "onset_of_direct_absorption_at_10_per_μm_eV": 5.3, "direct_absorption_at_589_nm_per_μm": 0, "efficiency_of_an_ideal_solar_cell_0.5_μm_thick_by_direct_absorption_percent": 0.0}, "ground_state": {"method": "r²SCAN+rVV10", "program": "dft", "energy_above_hull_meV_per_atom": 161, "magnetic_order": "none"}, "notes_on_the_results": {"notes": ["Every transition is moved up by 0.87 eV, which makes the least direct gap 4.65 eV, as in HSE06. The band gap in HSE06 is 4.62 eV, and without phonons nothing is absorbed between the two.", "The transition across r²SCAN+rVV10's least direct gap, at a point near k = (0.04, 0.46, −0.33), is weak: its Kane energy 2|p|²/m is 0.05 eV, as a mean over polarisations. The first transition at that point whose mean Kane energy is 1 eV or more lies 0.94 eV higher.", "Some polarisation reaches 1 per μm at 4.66 eV, and at 4.75 eV all of them do, a spread of 0.09 eV. The first polarisation lies at 39° from b and the last at 21° from a, 86° apart.", "Up to 12 eV, the mean ε₂, smoothed, has peaks of 4.0 at 6.3 eV and 2.5 at 10.5 eV.", "Spin–orbit coupling, which is left out, narrows the band gap by 0.07 eV, and may move the onsets by as much."]}, "run_times": {"this_property": ["HSE06 single point with band energies (58 atoms, 12 k-points, bands at 9 k-points): 43 s on 32 vCPUs (AMD EPYC).", "r²SCAN+rVV10 single point with independent-particle optics, 2 runs (58 atoms, 30 k-points): 37 s (1 k-point for the optics, 92 empty bands) and 8.3 min (152 empty bands) on 16 vCPUs (AMD EPYC).", "Together these used 2.8 vCPU-hours."]}}